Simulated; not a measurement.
{"formula": "K2Li2SeS", "space_group": "P4mm", "property": "refractive index and optical absorption", "method": {"name": "r²SCAN by independent particles, moved to HSE06's gap, without excitons, local fields, phonons or spin–orbit coupling", "program": "dft", "known_error": "In our tests on 54 crystals with direct gaps over 1.2 eV, it missed the refractive index measured below the gap by 3% on average, while Abbe numbers were about a quarter too high, and absorption near the edge was often only half the measured."}, "notes": ["The onsets share the error of HSE06's gap. In our tests on 150 semiconductors to which it gave 1 to 4 eV, HSE06 missed the measured gap by 0.3 eV on average, and was up to about 1 eV too narrow in ionic ones.", "The remaining notes are on the crystal's structure and ground state.", "The gap in r²SCAN is typically 20 to 30% too narrow, by our tests."], "caution": "Some of these results are doubtful; see the notes after them.", "structure": {"cell": {"a": 4.404, "c": 7.097}, "sites": [["K", "1a", 0, 0, 0], ["K", "1b", 0.5, 0.5, 0.3196], ["Li", "2c", 0.5, 0, 0.6718], ["Se", "1a", 0, 0, 0.4733], ["S", "1b", 0.5, 0.5, 0.8536]], "relaxed_in": "r²SCAN", "starting_structure": "a calculated one from the Open Quantum Materials Database"}, "values": {"refractive_index_at_long_wavelengths": 1.93, "electronic_permittivity": 3.72, "refractive_index_at_589_nm": 2.0, "refractive_index_at_589_nm_by_polarisation": {"across c": 1.99, "along c": 2.01}, "birefringence_at_long_wavelengths": 0.015, "birefringence_at_589_nm": 0.02, "abbe_number": 19, "onset_of_direct_absorption_at_1_per_μm_eV": 3.85, "onset_above_band_gap_eV": 0.06, "onset_of_direct_absorption_at_10_per_μm_eV": 4.6, "direct_absorption_at_589_nm_per_μm": 0, "efficiency_of_an_ideal_solar_cell_0.5_μm_thick_by_direct_absorption_percent": 0.2}, "ground_state": {"method": "r²SCAN", "program": "dft", "energy_above_hull_meV_per_atom": 6, "magnetic_order": "none"}, "notes_on_the_results": {"notes": ["Every transition is moved up by 0.36 eV, which makes the least direct gap 3.82 eV, as in HSE06. The band gap in HSE06 is 3.80 eV, and without phonons nothing is absorbed between the two.", "The transition across r²SCAN's least direct gap, at Γ, is allowed: its Kane energy 2|p|²/m is 4.35 eV, as a mean over polarisations (6.5 across c and 0.00 along c). That is summed over the 2 transitions within about 0.03 eV of the lowest.", "Some polarisation reaches 1 per μm at 3.84 eV, and at 4.09 eV all of them do, a spread of 0.26 eV. By axis, it is first reached at 3.84 eV across c and 4.09 eV along c.", "Up to 11 eV, the mean ε₂, smoothed by 0.1 eV, has peaks of 7.0 at 5.8 eV and 8.7 at 7.1 eV.", "Spin–orbit coupling, which is left out, narrows the band gap by 0.08 eV, and may move the onsets by as much."]}, "run_times": {"this_property": ["HSE06 single point with band energies (6 atoms, 75 k-points, bands at 3 k-points): 11 s on 16 vCPUs (AMD EPYC).", "r²SCAN single point with independent-particle optics (6 atoms, 128 k-points, 50 bands, k·p interpolation between the k-points): 25 s on 4 vCPUs (AMD EPYC).", "r²SCAN single point with independent-particle optics (6 atoms, 128 k-points, 1 k-point for the optics, 13 empty bands): 7 s on 4 vCPUs (AMD EPYC).", "Together these used 5.1 vCPU-minutes."]}}